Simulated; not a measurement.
{"formula": "Y2Ir", "space_group": "Pnma", "property": "optical response and colour of a metal", "method": {"name": "r²SCAN", "program": "dft", "known_error": "In our tests on 21 metals, its reflectance near 633 nm missed the measured one by 4 percentage points in the median, but by 19 to 28 in copper, TiN and AuAl₂, and in an earlier test by 38 in VN."}, "notes": ["The spectrum is that of independent particles, without local fields or spin–orbit coupling. The free electrons' damping isn't calculated, but taken as 0.1 eV. The transitions between bands are smeared by 0.1 eV, and their lifetimes, which would smooth peaks and dips, are left out.", "A reflectance is a flat surface's at normal incidence, and the colour is that of its mirror reflection in daylight. They and ε are means over polarisations. The film is free-standing and has that mean ε, and the sunlight is AM1.5G. The sphere is far smaller than the wavelength, and a value for a range is a mean over photon energy.", "The lowest plasmon is taken as the first energy at which ε₁ rises through zero with an ε₂ under 2, or under 5 if that zero is sharp. The strongest peak of energy loss can lie far higher. Over 8 eV ε₁ often grazes zero, so the plasmon can be many eV wide, and another zero could have counted. Its energy hasn't been tested against measurement."], "values": {"unscreened_plasma_energy_of_free_electrons_eV": 2.69, "least_unscreened_plasma_energy_over_polarisations_eV": 1.99, "polarisation_of_plasmon_and_onset": "along b", "lowest_plasmon_eV": 12.69, "interband_onset_eV": null, "reflectance_percent": {"450 nm": 45, "550 nm": 46, "633 nm": 50, "650 nm": 51}, "permittivity_at_633_nm": {"ε1": 1.4, "ε2": 16}, "interband_ε2": {"0.5 eV": 45, "0.75 eV": 34, "1 eV": 25, "1.25 eV": 21, "1.5 eV": 21, "2 eV": 16, "3 eV": 13, "5 eV": 9.3}, "colour_CIELAB": {"L*": 74, "a*": 1, "b*": 2, "C*": 2}, "sunlight_absorbed_by_an_opaque_piece_percent": 48, "daylight_through_a_10_nm_film_percent": 29, "width_of_hyperbolic_range_eV": 0.0, "absorption_of_a_small_sphere_in_water_um2_per_um3": {"400 to 700 nm": 16, "700 to 1350 nm": 5.9}, "mean_interband_ε2_from_800_to_2500_nm": 28}, "structure": {"cell": {"a": 7.232, "b": 4.606, "c": 8.818}, "sites": [["Y", "4c", 0.006, 0.25, 0.1608], ["Y", "4c", 0.1411, 0.25, 0.5823], ["Ir", "4c", 0.243, 0.25, 0.9095]], "relaxed_in": "r²SCAN", "starting_structure": "a calculated one from the Open Quantum Materials Database"}, "ground_state": {"method": "r²SCAN", "program": "dft", "energy_above_hull_meV_per_atom": 27, "magnetic_order": "none"}, "notes_on_the_results": {"notes": ["The free electrons' plasma energy is 2.69 eV (2.3 along a, 3.5 along b and 2.0 along c). The plasmon is given for light polarised along b, where the crystal conducts best. That polarisation's ε₁ first rises through zero at 1.14 eV, but with an ε₂ of 23 that is too damped to count as a plasmon. The lowest zero that is sharp, or has little loss, is the plasmon at 12.69 eV.", "Up to 8 eV, the mean ε₂ of the transitions between bands has a local peak of 13 at 4.2 eV. For light polarised along b, the ε₂ of the transitions between bands is already over 1 at 0.3 eV, the lowest energy that is looked at, so no onset is given. A clear window, in which it stays under 1 just above the plasmon, is looked for only where the plasmon lies under 5 eV.", "At 633 nm, by axis, ε is 6.9 + 20i along a, −4.2 + 15i along b and 1.4 + 14i along c. Depending on the polarisation, it reflects 50% along a, 55% along b and 46% along c, a contrast of 9 points.", "The absorption of a small sphere of it in water has no strong, clear peak between 0.5 and 5 eV, but rises to 57 μm² per μm³ by 5 eV. The sphere's plasmon needs ε₁ near −3.5 and a small ε₂.", "From 2.41 eV to 3.53 eV, ε₁ is negative for one polarisation and positive for another, and that is the widest of several such stretches. But to count as hyperbolic it has to be larger in size than ε₂ in both, and no such range is 0.05 eV wide. Within that stretch it comes nearest at 3.04 eV, where ε is −1.7 + 13i along a, 1.3 + 10i along b and 1.4 + 15i along c."]}, "run_times": {"this_property": ["r²SCAN single point with independent-particle optics (12 atoms, 200 k-points, 100-point k-mesh for the optics, 222 bands, k·p interpolation between the k-points): 2.6 min on 4 vCPUs (AMD EPYC)."]}}